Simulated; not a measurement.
{"formula": "NdDy3S6", "space_group": "P2_1/m", "property": "relaxed structure and formation energy", "method": {"name": "r²SCAN", "program": "our DFT code", "known_error": "On compounds of trivalent lanthanides with 4f in the core in our tests, it missed measured volumes by 1.5% and five formation enthalpies by 0.1 eV per atom on average. Its competing phases and elements may have used any of our builds. Put on one zero, their energies agreed within 0.13 meV per atom in nine of ten, but about one magnetic run in fifty ended in another state."}, "notes": ["A learned potential took the relaxation's first steps, and DFT finished it. No distortion of lower symmetry was looked for, except any that an order of spins or orbitals brings, so the crystal may be unstable against one.", "The hull is built from a list of measured and predicted phases of these elements, in the same method. Most of those were relaxed by a learned potential and then loosely by DFT, which in a few left the potential's cell as it was.", "A label such as Dy1 counts that element's sites, in the structure's order.", "The formation energy is relative to double hcp Nd, hcp Dy (taken without spin, though weak 5d moments would lower that metal by about 20 meV per atom in r²SCAN with 4f frozen) and orthorhombic S₈.", "Our list of phases has no other structure of this formula, so none was compared.", "Nd and Dy are calculated as trivalent, with their 4f electrons held in the core, so those moments and levels are left out. Their PAW files are pslibrary's, regenerated with an added f projector that was set by agreement with VASP.", "Holding 4f in the core leaves false steps in formation energy from one lanthanide to the next. The energy above the hull mostly cancels these steps. A frozen 4f shell overstates the lanthanides' contraction. In our r²SCAN tests against measured cells, insulators' volumes were typically 2% too large with Pr or Nd and 1 to 2% too small with Dy to Tm, against 0.5% too large with Y, La or Lu.", "The gap in r²SCAN is typically 20 to 30% too narrow, by our tests."], "values": {"formation_energy_eV_per_atom": -2.42, "energy_above_hull_meV_per_atom": 0, "band_gap_eV": 1.33, "gap_is_direct": true, "least_direct_gap_eV": 1.33, "density_g_per_cm3": 5.78, "volume_Å3_per_atom": 23.67, "magnetic_order_without_4f_moments": "none", "dimensions_of_bonding": 3, "is_polar": false, "nearest_neighbours_Å": {"Dy–S": 2.66, "Nd–S": 2.9}, "neighbours": {"Nd": "8 S at 2.90 to 3.05 Å", "Dy1 and Dy2": "6 S at 2.66 to 2.79 Å [DyS₆ octahedron, angles 83 to 99°]", "Dy3": "7 S at 2.69 to 2.93 Å", "S1": "3 Nd (2 at 2.90 and 1 at 2.95 Å) and 2 Dy at 2.93 Å", "S2 and S3": "4 Dy at 2.67 to 2.89 Å", "S4": "3 Dy (2 at 2.77 and 1 at 2.86 Å) and 2 Nd at 3.03 Å", "S5": "3 Dy (2 at 2.66 and 1 at 2.71 Å) and 1 Nd at 2.97 Å", "S6": "3 Dy (1 at 2.73 and 2 at 2.79 Å) and 2 Nd at 3.05 Å"}, "shortest_distances_of_other_pairs_Å": {"Nd–Dy": 3.95, "Nd–Nd": 3.98, "Dy–Dy": 3.98}, "lowest_mixture_of_other_formulas": [{"formula": "NdDyS3", "space_group": "Pnma", "share_of_atoms": 0.5, "formation_energy_eV_per_atom": -2.41, "structure_is_by_analogy": true}, {"formula": "Dy2S3", "space_group": "Ia-3", "share_of_atoms": 0.5, "formation_energy_eV_per_atom": -2.412, "structure_is_by_analogy": true}], "energy_above_that_mixture_meV_per_atom": -9}, "structure": {"cell": {"a": 11.063, "b": 3.983, "c": 11.343, "beta": 108.72}, "sites": [["Nd", "2e", 0.0484, 0.25, 0.1941], ["Dy", "2e", 0.1614, 0.25, 0.5862], ["Dy", "2e", 0.4397, 0.25, 0.3323], ["Dy", "2e", 0.6805, 0.25, 0.0025], ["S", "2e", 0.1171, 0.25, 0.963], ["S", "2e", 0.3955, 0.25, 0.5594], ["S", "2e", 0.4777, 0.25, 0.1116], ["S", "2e", 0.7366, 0.25, 0.7729], ["S", "2e", 0.8043, 0.25, 0.2513], ["S", "2e", 0.918, 0.25, 0.5946]], "relaxed_in": "r²SCAN", "before_relaxation": {"source": "a calculated one from the Alexandria database", "space_group": "P2_1/m", "cell": {"a": 11.089, "b": 3.995, "c": 11.367, "beta": 108.67}, "sites": [["Nd", "2e", 0.0479, 0.25, 0.1936], ["Dy", "2e", 0.161, 0.25, 0.5862], ["Dy", "2e", 0.439, 0.25, 0.3322], ["Dy", "2e", 0.6806, 0.25, 0.0023], ["S", "2e", 0.1168, 0.25, 0.9631], ["S", "2e", 0.3961, 0.25, 0.5601], ["S", "2e", 0.4777, 0.25, 0.1115], ["S", "2e", 0.7377, 0.25, 0.7733], ["S", "2e", 0.8047, 0.25, 0.2511], ["S", "2e", 0.9176, 0.25, 0.595]]}}, "notes_on_the_results": {"notes": ["Through its 8 S, Nd shares faces with 2 Nd and 1 Dy, edges with 2 Nd and 6 Dy, and corners with 6 Dy. Through its 6 S, Dy1 shares edges with 3 Nd and 4 Dy, and corners with 2 Nd and 5 Dy (Dy–S–Dy 119 to 129°). Through its 6 S, Dy2 shares edges with 1 Nd and 6 Dy, and corners with 2 Nd and 4 Dy (Dy–S–Dy 119 to 141°). Through its 7 S, Dy3 shares a face with 1 Nd, edges with 2 Nd and 6 Dy, and corners with 2 Nd and 3 Dy.", "The relaxed crystal is itself among the listed phases, one built by analogy with a form of NdY₃S₆.", "No moments survive from a start with parallel spins.", "The band gap is direct, at Γ."]}, "run_times": {"relaxation_and_ground_state": ["The learned potential PET-OMat, first guess at the structure, which DFT may not use (20 atoms): 13 s on 4 vCPUs (AMD EPYC).", "Our DFT code, r²SCAN single point (20 atoms, 24 k-points, spin-polarised): 44 s on 4 vCPUs (Intel Xeon).", "Our DFT code, r²SCAN single point (20 atoms, 90 k-points): 24 s on 16 vCPUs (Intel Xeon).", "Our DFT code, r²SCAN relaxation (20 atoms, 24 k-points, 6 steps): 16 s on 16 vCPUs (Intel Xeon).", "Our DFT code, r²SCAN single point with band energies (20 atoms, 20 k-points, bands at 57 k-points): 28 s on 16 vCPUs (Intel Xeon).", "Our DFT code, r²SCAN single point with band energies (20 atoms, 20 k-points, bands at 5 k-points): 24 s on 4 vCPUs (Intel Xeon).", "Together these used 24 vCPU-minutes."]}}